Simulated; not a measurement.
{"formula": "Ba2MnScTe5", "space_group": "Cmc2_1", "property": "lattice thermal conductivity", "of": {"temperature_K": 600}, "method": {"name": "the phonons' Boltzmann equation with three-phonon, four-phonon and isotope scattering but none by electrons or spins, and wave-like tunnelling between branches, on forces from r²SCAN+rVV10", "program": "The DFT code, phono3py 4.13 and FourPhonon 1.3, with our own scripts for the force constants", "known_error": "In our tests near 300 K, some in PBEsol, crystals that were too anharmonic for this method or had imaginary modes came out at 0.3 to 4 times the measured value."}, "notes": ["The crystal is taken as perfectly ordered, and any mixing of its elements on one kind of site, as in a solid solution, would usually lower the conductivity, and greatly if their masses differ widely.", "The forces are those of the ferromagnetic state that was calculated, at 0 K. Heat that the spins carry is left out, and so is their scattering of phonons. That scattering would lower the lattice's part, above all where the spins are disordered. In r²SCAN+rVV10 the crystal has no gap, or one of under 0.1 eV. Heat that electrons carry, which is most of a good metal's, is left out, and so is their scattering of phonons. In our test, InAs, InSb and black phosphorus, whose calculated gaps are under 0.1 eV, came within 13% of their measured conductivities. Cu, TiC and θ-TaN came within 15% of the lattice's part in published calculations that have that scattering, but W was 4 times as high. Al was about 2 to 3.5 times as high as published even without it. TiN, HfN, TaC and NbC, which were checked for their high values, were 4 to 9 times as high as published lattice parts.", "An element's sites are numbered in the order in which the structure lists them.", "The supercells' electrons are smeared by 0.2 eV, which weakens any anomaly that comes from the Fermi surface.", "Wavevectors q are in the reciprocal axes of the conventional cell. After ≡ comes the shortest equivalent one.", "The values leave out spin–orbit coupling.", "The remaining notes are on the crystal's structure and ground state.", "r²SCAN+rVV10 can give a metal moments that are too large, or that the real one lacks, and can choose the wrong order."], "caution": "Some of these results are doubtful; see the notes after them.", "structure": {"cell": {"a": 4.462, "b": 19.718, "c": 13.869}, "sites": [["Ba", "4a", 0, 0.1247, 0], ["Ba", "4a", 0, 0.1256, 0.3668], ["Mn", "4a", 0, 0.4377, 0.1038], ["Sc", "4a", 0, 0.2, 0.6982], ["Te", "4a", 0, 0.0439, 0.7067], ["Te", "4a", 0, 0.3065, 0.0505], ["Te", "4a", 0, 0.3016, 0.3355], ["Te", "4a", 0, 0.3442, 0.6837], ["Te", "4a", 0, 0.4993, 0.9369]], "relaxed_in": "r²SCAN+rVV10", "starting_structure": "a calculated one from the Alexandria database"}, "values": {"conductivity_W_per_m_K": null}, "ground_state": {"method": "r²SCAN+rVV10", "program": "dft", "energy_above_hull_meV_per_atom": 48, "magnetic_order": "ferromagnetic"}, "notes_on_the_results": {"notes": ["The conductivity isn't settled, since in displacements as large as thermal motion's at 600 K the cubic forces are 34.3% of the harmonic ones, and we trust force constants of the lattice at rest only up to 30%. Its phonons' widths are on average 5.6% of their frequencies. The fitted force constants give no imaginary phonon.", "The solution itself came to 0.53 W/(m K), as a mean over directions. That and the figures below may be far off, and count as no values. In our tests, crystals that were too anharmonic mostly came out at 0.4 to 0.9 times their measured conductivities, but CuI at 4 times. The force constants were fitted to the forces in 78 randomly displaced supercells, without the long-range forces of Born charges, which need a gap.", "By direction, the solution came to 0.84 W/(m K) along a, 0.30 along b and 0.45 along c.", "The heat capacity is 1.21 MJ/(m³ K). In displacements as large as classical thermal motion's, the cubic forces are 34% of the harmonic ones. The strongest bonds set that figure, which says little of a loosely held atom. Over all the modes, most of which carry little heat, the phonons' widths are on average 5.6% of their frequencies, and would be 3.5% without four-phonon scattering. Four-phonon collisions make 18% of the scattering of those that carry the heat.", "Half of the heat is carried by phonons below 28 cm⁻¹, and nine tenths below 79, in a spectrum that reaches 223 and whose widest gap runs from 129 to 156. Half is carried by free paths of over 7.2 nm, in modes that hold 1.3% of the heat capacity. Half is carried by phonons that are faster than 1.3 km/s, and half by those that live longer than 5.1 ps. These medians follow whichever modes still carry the heat, so more scattering can raise them. Those figures are of the mean over directions. In the worst one, half of the heat is carried by modes that hold 0.23% of the heat capacity, and the carriers' velocities have a median component that way of 0.84 km/s, and their lifetimes a median of 8.3 ps. In the best, those are 1.2%, 1.1 km/s and 4.5 ps.", "By frequency, 34% of the heat is carried below 20 cm⁻¹, and from there, in steps of 10 cm⁻¹, the shares are 22, 13, 9, 6, 4, 3, 3 and 3%, with 4% above 100. By branch, counted from the lowest at each wavevector, the first 6 carry 20, 18, 16, 12, 4 and 3%, and the other 48 together 27%.", "These are the 8 modes with the largest shares of the heat on this mesh of 390 wavevectors, each with its number of equivalent wavevectors, its frequency, speed and lifetime, and their joint share: branch 1 at q = (1/13, 0, 1/5), ×4, 11 cm⁻¹, 1.6 km/s, 42 ps, 3.4%; branch 3 at q = (0, 0, 1/5), ×2, 13 cm⁻¹, 2.6 km/s, 28 ps, 3.0%; branch 3 at q = (1/13, 0, 0), ×2, 19 cm⁻¹, 3.3 km/s, 12 ps, 2.5%; branch 4 at q = (1/13, 1/3, 1/5), ×8, 29 cm⁻¹, 2.7 km/s, 5.3 ps, 2.1%; branch 1 at q = (1/13, 1/3, 1/5), ×8, 14 cm⁻¹, 1.5 km/s, 17 ps, 2.1%; branch 3 at q = (0, 1/3, 1/5), ×4, 19 cm⁻¹, 2.4 km/s, 11 ps, 1.9%; branch 2 at q = (1/13, 0, 1/5), ×4, 12 cm⁻¹, 1.7 km/s, 20 ps, 1.7%; branch 3 at q = (0, 1/3, 0), ×2, 14 cm⁻¹, 2.2 km/s, 18 ps, 1.7%. The modes nearest Γ also stand for the longer waves that the mesh misses, so their shares, and those of the lowest frequencies, depend on the mesh. The four-phonon rates are sampled at random, so the lifetime and share of a mode that is scattered mostly that way can be far off.", "It would be 18% higher without four-phonon scattering, the same with one isotope of each element, and 2% lower by relaxation times, which treat every collision as resisting the flow. Tunnelling between modes gives 32% of it, or 0.17 W/(m K), which is left out of the shares of the heat above. Our own correction for the longest sound waves, which phono3py's mesh samples poorly, gives 8% of the conductivity. In grains of 100 nm, whose walls scatter every phonon, it is 0.48 W/(m K), or 91% as much. That includes 0.17 W/(m K) of tunnelling, which was calculated again with the walls' scattering added to the modes' widths. Of the heat in those grains, tunnelling aside, half is carried below 30 cm⁻¹ and nine tenths below 82, and the lowest three branches carry 49%. With tunnelling, the conductivity within such a grain is 0.77 W/(m K) along a, 0.28 along b and 0.40 along c. Tunnelling isn't calculated again for the mean values without four-phonon scattering and with one isotope of each element, but is held at 0.17 W/(m K).", "By the fitted force constants, the lowest optical mode at Γ is 21 cm⁻¹, with 63% of its kinetic energy on Te (25% on Te1 and 16% on Te3) and 31% on Ba (18% on Ba1 and 13% on Ba2); and the lowest mode of the waves that double the cell, at the zone-boundary point q = (1, 0, 0) ≡ (0, 1, 0), is 14 cm⁻¹, moving the atoms mostly along c, with 50% of its kinetic energy on Te (17% on Te4 and 17% on Te3) and 44% on Ba (24% on Ba1 and 20% on Ba2). Under 40 cm⁻¹ the fit can be off by tens of cm⁻¹, and can hide a weak instability. A mode can be low because its atoms are heavy, so these shares needn't show which atom is held most loosely.", "At 600 K its phonons are strongly damped. Heat then also shifts their frequencies, which is left out, and can change the value by a third or more.", "A separate calculation of its harmonic spectrum, by frozen waves, found no imaginary mode at its own wavevectors."]}, "run_times": {"this_property": ["Drawing of randomly displaced supercells: 2 s on 4 vCPUs (AMD EPYC).", "r²SCAN+rVV10 single point, 82 runs (spin-polarised): from 59 s (54 atoms, 2×2×2 k-mesh) to 8.9 min (90 atoms, 18 k-points) on 16 vCPUs (Intel Xeon), summing to 5.2 h.", "phono3py and FourPhonon, phonon Boltzmann transport with three-phonon scattering and randomly sampled four-phonon processes, after a fit of force constants to given forces (18 atoms, 390 three-phonon q-points): 4.1 min on 16 vCPUs (AMD EPYC).", "Together these used 84 vCPU-hours."]}}